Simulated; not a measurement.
{"formula": "NaCaPt2P2", "space_group": "Pmc2_1", "property": "orbital make-up of the electronic states", "method": {"name": "r²SCAN, with Löwdin's projections of the states", "program": "our DFT code", "known_error": "In our tests on 61 crystals, our DFT code and VASP agreed within 0.05 eV on a centre and 1 point on a share nine times in ten, but another choice of orbitals often changes a share by 10 to 60% of itself, and typically moves a centre by 0.1 eV, or by 0.3 for an early metal's d and 0.7 for a metal's p."}, "notes": ["Our DFT code projects the states on free atoms' orbitals, made orthogonal by Löwdin's method, and our own script averages over energy, so counts and shares are approximate.", "A shell's centre is the mean energy of the middle 80% of its filled states, over all its element's atoms, and its marks are the means around their 10% and 90% points. Its count includes its share of the bonds, so a formally empty shell has one too.", "Energies are from the Fermi level, and states are counted down to −12 eV, or −17 for P 3p. A shell may have gaps between its marks, so its centre is a mean and needn't be a level. Weight in a distant band can pull a mark far out, and the centre too.", "Densities of states are of both spins, and are converged to about 5%, except beside narrow peaks and in dips. Those at the Fermi level are averaged over about 0.1 eV, so beside a steep edge they take in its tail.", "The rest of the states lies in shells that aren't named, such as most elements' outer s, or in no orbital, as between the atoms. Most metals' empty p shells aren't projected on, so their neighbours' counts and shares take in part of that weight.", "The empty d shell of Ca is projected on for the shares, and not for the counts.", "The d shell of Ca is wide enough to take in part of the neighbours' states, so its weight at the Fermi level can be too high.", "These states are calculated without spin–orbit coupling, which would split Pt 5d."], "structure": {"cell": {"a": 4.41, "b": 8.203, "c": 6.503}, "sites": [["Na", "2a", 0, 0.129, 0], ["Ca", "2a", 0, 0.4119, 0.4319], ["Pt", "2b", 0.5, 0.1634, 0.37], ["Pt", "2b", 0.5, 0.3431, 0.7465], ["P", "2b", 0.5, 0.0732, 0.6958], ["P", "2b", 0.5, 0.38, 0.1173]], "relaxed_in": "r²SCAN", "starting_structure": "a calculated one, made by putting other elements into a structure from the Materials Project or the Crystallography Open Database and relaxing it with the learned potential PET-OMat"}, "values": {"filled_shells": {"Pt 5d": {"electrons_per_atom": 9.0, "centre_eV": -3.62, "lower_mark_eV": -5.8, "upper_mark_eV": -1.8}, "P 3p": {"electrons_per_atom": 4.0, "centre_eV": -3.4, "lower_mark_eV": -6.3, "upper_mark_eV": -0.5}}, "states_at_the_fermi_level_per_eV_per_atom": 0.32, "mean_states_per_eV_per_atom_in_ranges_from_the_fermi_level": {"−1.5 to 0 eV": 0.47, "−0.3 to 0 eV": 0.4, "0 to 0.3 eV": 0.27, "0 to 1.5 eV": 0.14}, "shares_at_the_fermi_level_percent": {"P 3p": 51, "Pt 5d": 29, "Ca 3d": 9, "the rest": 11}, "states_at_the_fermi_level_per_eV_per_atom_of_its_element": {"Ca 3d": 0.17, "Pt 5d": 0.28, "P 3p": 0.49}}, "ground_state": {"method": "r²SCAN", "program": "our DFT code", "energy_above_hull_meV_per_atom": 16, "magnetic_order": "none"}, "notes_on_the_results": {"notes": ["Within 1.5 eV of the Fermi level the density of states, per eV and atom and averaged over about 0.1 eV, is highest (0.66) at −0.45 eV. Within 1.5 eV of the Fermi level it is lowest (0.035) at +1.15 eV."]}, "run_times": {"this_property": ["Our DFT code, r²SCAN single point with density of states, 2 runs (12 atoms, 240 k-points, 1,200-point k-mesh for the density of states): 29 to 78 s each on 16 vCPUs.", "Of these, the runs added for the analysis of the shells (methods run: r²SCAN) used 21 vCPU-minutes.", "Of these, the runs added for the analysis of the Fermi level (methods run: r²SCAN) used 7.7 vCPU-minutes.", "A calculation may also rest on runs that weren't added for it."]}}